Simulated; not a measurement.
{"formula": "SnP2Se6", "space_group": "R3", "property": "refractive index and optical absorption", "method": {"name": "r²SCAN+rVV10 by independent particles, moved to HSE06's gap, without excitons, local fields, phonons or spin–orbit coupling", "program": "dft", "known_error": "In our tests on 54 crystals with direct gaps over 1.2 eV, it missed the refractive index measured below the gap by 3% on average, while Abbe numbers were about a quarter too high, and absorption near the edge was often only half the measured."}, "notes": ["Local fields would lower the index and the absorption most for light polarised perpendicular to its layers. In our tests on four layered semiconductors, that index less the one within the layers was 0.2 to 0.6 too high, so a large birefringence may be half the real one, and a small one many times too small or of the wrong sign.", "The onsets share the error of HSE06's gap. In our tests on 150 semiconductors to which it gave 1 to 4 eV, HSE06 missed the measured gap by 0.3 eV on average, and was up to about 1 eV too narrow in ionic ones."], "caution": "Some of these results are doubtful; see the notes after them.", "structure": {"cell": {"a": 6.359, "c": 20.079}, "sites": [["Sn", "3a", 0, 0, 0], ["P", "3a", 0, 0, 0.2758], ["P", "3a", 0, 0, 0.3876], ["Se", "9b", 0.0018, 0.6614, 0.5796], ["Se", "9b", 0.0036, 0.3362, 0.0852]], "relaxed_in": "r²SCAN+rVV10", "starting_structure": "a calculated one, made by putting other elements into a structure from the Materials Project or the Crystallography Open Database and relaxing it with the learned potential PET-OMat"}, "values": {"refractive_index_at_long_wavelengths": 2.91, "electronic_permittivity": 8.47, "refractive_index_at_589_nm": 3.4, "refractive_index_at_589_nm_by_polarisation": {"across c": 3.55, "along c": 3.09}, "birefringence_at_long_wavelengths": 0.387, "birefringence_at_589_nm": 0.455, "abbe_number": null, "onset_of_direct_absorption_at_1_per_μm_eV": 1.64, "onset_above_band_gap_eV": 0.29, "onset_of_direct_absorption_at_10_per_μm_eV": 2.12, "direct_absorption_at_589_nm_per_μm": 9.5, "efficiency_of_an_ideal_solar_cell_0.5_μm_thick_by_direct_absorption_percent": 22.5}, "ground_state": {"method": "r²SCAN+rVV10", "program": "dft", "energy_above_hull_meV_per_atom": 0, "magnetic_order": "none"}, "notes_on_the_results": {"notes": ["Every transition is moved up by 0.46 eV, which makes the least direct gap 1.59 eV, as in HSE06. The band gap in HSE06 is 1.35 eV, and without phonons nothing is absorbed between the two.", "The transition across r²SCAN+rVV10's least direct gap, at Γ, is weak: its Kane energy 2|p|²/m is 0.17 eV, as a mean over polarisations (0.25 across c and 0.00 along c). That is summed over the 2 transitions within about 0.03 eV of the lowest. The first transition at that point whose mean Kane energy is 1 eV or more lies 0.30 eV higher.", "Some polarisation reaches 1 per μm at 1.63 eV, and at 1.84 eV all of them do, a spread of 0.21 eV. By axis, it is first reached at 1.63 eV across c and 1.84 eV along c.", "Up to 9 eV, the mean ε₂, smoothed, has peaks of 4.4 at 2.5 eV, 14 at 4.4 eV, 11 at 6.2 eV and 6.2 at 8.6 eV.", "Light of 589 nm lies above the direct gap, so the index there is the real part of a complex one, which we haven't tested and which can change fast with the wavelength. The mean index doesn't rise from 656 nm to 486, where it is 3.52 and 3.22, so it has no Abbe number.", "Sunlight (AM1.5G) offers 34.6 mA/cm² above the band gap of 1.35 eV, of which a film 500 nm thick on a mirror, with no reflection at its front, absorbs 23.3 by direct transitions. With only the radiative loss of a perfect absorber with that gap, a film's efficiency would be 22.5%.", "Spin–orbit coupling, which is left out, narrows the least direct gap by 0.11 eV, and may move the onsets by as much.", "The remaining notes are on the crystal's structure and ground state.", "At its size, the gap in r²SCAN+rVV10 is typically 20 to 40% too narrow, by our tests, and can be under half the real one."]}, "run_times": {"this_property": ["HSE06 single point with band energies (9 atoms, 81 k-points, bands at 7 k-points): 42 s on 16 vCPUs (AMD EPYC).", "r²SCAN+rVV10 single point with independent-particle optics, 2 runs (9 atoms, 196 k-points): 55 s (1 k-point for the optics, 15 empty bands) and 5.7 min (43 empty bands) on 4 vCPUs (AMD EPYC).", "Together these used 38 vCPU-minutes."]}}